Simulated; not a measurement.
{"formula": "Y3Co2Si3", "space_group": "Cmcm", "property": "orbital make-up of the electronic states", "method": {"name": "r²SCAN, with Löwdin's projections of the states", "program": "our DFT code", "known_error": "In our tests on 61 crystals, our DFT code and VASP agreed within 0.05 eV on a centre and 1 point on a share nine times in ten, but another choice of orbitals often changes a share by 10 to 60% of itself, and typically moves a centre by 0.1 eV, or by 0.3 for an early metal's d and 0.7 for a metal's p."}, "notes": ["Our DFT code projects the states on free atoms' orbitals, made orthogonal by Löwdin's method, and our own script averages over energy, so counts and shares are approximate.", "A shell's centre is the mean energy of the middle 80% of its filled states, over all its element's atoms, and its marks are the means around their 10% and 90% points. Its count includes its share of the bonds, so a formally empty shell has one too.", "Energies are from the Fermi level, and states are counted down to −12 eV, or −17 for Y 4d and Si 3p. A shell may have gaps between its marks, so its centre is a mean and needn't be a level. Weight in a distant band can pull a mark far out, and the centre too.", "Densities of states are of both spins, and are converged to about 5%, except beside narrow peaks and in dips. Those at the Fermi level are averaged over about 0.1 eV, so beside a steep edge they take in its tail.", "The rest of the states lies in shells that aren't named, such as most elements' outer s, or in no orbital, as between the atoms. Most metals' empty p shells aren't projected on, so their neighbours' counts and shares take in part of that weight.", "The d shell of Y is wide enough to take in part of the neighbours' states, so its weight in the filled states and at the Fermi level can be too high.", "The remaining notes are on the crystal's structure and ground state.", "r²SCAN puts the magnetic metals Cr, Fe and Co too low in energy beside many of their compounds, so one that has been made can seem unstable, most of all where that element is among its competing phases.", "r²SCAN can give a metal moments that are too large, or that the real one lacks, and can choose the wrong order."], "caution": "The crystal's structure or ground state is in some doubt; see the notes after the results.", "values": {"filled_shells": {"Y 4d": {"electrons_per_atom": 2.2, "centre_eV": -2.39, "lower_mark_eV": -6.9, "upper_mark_eV": -0.5}, "Co 3d": {"electrons_per_atom": 7.9, "centre_eV": -1.96, "lower_mark_eV": -3.5, "upper_mark_eV": -0.7}, "Si 3p": {"electrons_per_atom": 3.1, "centre_eV": -2.77, "lower_mark_eV": -5.0, "upper_mark_eV": -0.9}}, "states_at_the_fermi_level_per_eV_per_atom": 0.32, "mean_states_per_eV_per_atom_in_ranges_from_the_fermi_level": {"−1.5 to 0 eV": 0.92, "−0.3 to 0 eV": 0.34, "0 to 0.3 eV": 0.31, "0 to 1.5 eV": 0.56}, "shares_at_the_fermi_level_percent": {"Co 3d": 39, "Y 4d": 36, "Si 3p": 18, "the rest": 7}, "states_at_the_fermi_level_per_eV_per_atom_of_its_element": {"Y 4d": 0.31, "Co 3d": 0.5, "Si 3p": 0.15}}, "structure": {"cell": {"a": 4.12, "b": 10.338, "c": 13.718}, "sites": [["Y", "4c", 0, 0.1331, 0.25], ["Y", "8f", 0, 0.4164, 0.1109], ["Co", "8f", 0, 0.2886, 0.5829], ["Si", "4c", 0, 0.8273, 0.25], ["Si", "8f", 0, 0.1218, 0.0396]], "relaxed_in": "r²SCAN", "starting_structure": "a calculated one from the Materials Project"}, "ground_state": {"method": "r²SCAN", "program": "our DFT code", "energy_above_hull_meV_per_atom": 22, "magnetic_order": "antiferromagnetic", "kind_of_order_is_decided_in_this_method": false}, "notes_on_the_results": {"notes": ["Within 1.5 eV of the Fermi level the density of states, per eV and atom and averaged over about 0.1 eV, is highest (1.54) at −0.90 eV. It stays above half of that from −1.53 to −0.43 eV, which reaches beyond those 1.5 eV. Within 1.5 eV of the Fermi level it is lowest (0.31) at +0.20 eV.", "The remaining notes are on the crystal's structure and ground state.", "The magnetic order is undecided, since the lowest states are too close to rank with confidence."]}, "run_times": {"this_property": ["Our DFT code, r²SCAN single point with density of states (32 atoms, 108 k-points, 560-point k-mesh for the density of states, spin-polarised): 3.7 min on 16 vCPUs (AMD EPYC)."]}}